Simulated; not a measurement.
{"formula": "C4H12Cl2FeO4", "space_group": "P2_1/c", "property": "electronic permittivity and Born charges", "method": {"name": "HSE06 perturbation theory, with the ions held, on the structure from r²SCAN+rVV10, in its magnetic order", "program": "dft", "known_error": "In our tests of HSE06 on 15 magnetic insulators, beside four in which it gave no value or didn't finish, the electronic permittivity was typically 6% from the measured one, and no crystal's mean error was much over 10%, except in two compounds of Eu, whose values were 20 and 51% too high, but no tested crystal was molecular or hydrogen-bonded or was made of layers or chains."}, "notes": ["The indices and the reflectance, at normal incidence, hold well below the gap and above the vibrations, and the polarisability is by Clausius and Mossotti's relation. A single permittivity is a mean over directions, and the single index and the reflectance follow from the mean electronic permittivity. The principal indices are listed lowest first, and the birefringence is their spread.", "Tensors have x along a and y in the plane of a and b, and a Born tensor is that of the atom at its site's listed position, with a row for each direction of the field. An element's sites are numbered in the structure's order.", "The structure's stability wasn't tested in HSE06.", "The remaining notes are on the crystal's structure and ground state.", "Without a U, the gap in r²SCAN+rVV10 of a compound with moments on an open d shell can be several times too narrow.", "r²SCAN+rVV10 can choose the wrong magnetic order, or give one to a crystal that really has none."], "caution": "Some of these results are doubtful; see the notes after them.", "values": {"electronic_permittivity": 2.55, "refractive_index": 1.6, "principal_refractive_indices": [1.557, 1.59, 1.643], "birefringence": 0.086, "reflectance_below_the_gap": 0.053, "electronic_polarisability_Å3_per_formula_unit": 17.8, "electronic_permittivity_tensor": [[2.5, 0, -0.05], [0, 2.7, 0], [-0.05, 0, 2.46]], "born_charges_e": [{"site": "Fe", "mean": 2.24, "tensor": [[2.32, 0.05, -0.18], [-0.07, 2.31, -0.03], [-0.09, 0.01, 2.08]]}, {"site": "H1", "mean": 0.63, "tensor": [[0.57, -0.33, -0.15], [-0.37, 0.85, 0.26], [-0.2, 0.35, 0.49]]}, {"site": "H2", "mean": 0.63, "tensor": [[0.41, -0.25, -0.13], [-0.25, 0.89, 0.37], [-0.15, 0.39, 0.59]]}, {"site": "H3", "mean": 0.08, "tensor": [[0.06, 0, -0.02], [0.04, 0.05, 0.04], [-0.05, 0.05, 0.12]]}, {"site": "H4", "mean": 0.01, "tensor": [[-0.03, 0.01, -0.04], [-0.03, 0.04, -0.03], [-0.08, 0.06, 0.02]]}, {"site": "H5", "mean": 0.06, "tensor": [[0.05, -0.01, 0.07], [0.04, 0.05, -0.06], [0.09, -0.06, 0.07]]}, {"site": "H6", "mean": -0.01, "tensor": [[0.04, 0.07, -0.05], [0.09, -0.02, 0.09], [-0.02, 0.02, -0.03]]}, {"site": "C1", "mean": 0.45, "tensor": [[0.41, 0.32, -0.23], [0.35, 0.5, -0.21], [-0.23, -0.14, 0.43]]}, {"site": "C2", "mean": 0.48, "tensor": [[0.46, -0.29, 0.26], [-0.31, 0.51, -0.18], [0.27, -0.24, 0.47]]}, {"site": "O1", "mean": -1.23, "tensor": [[-0.89, 0.07, 0.29], [0.11, -1.45, 0.05], [0.25, -0.01, -1.36]]}, {"site": "O2", "mean": -1.07, "tensor": [[-1.35, -0.02, -0.04], [-0.01, -0.97, 0.33], [-0.02, 0.34, -0.88]]}, {"site": "Cl", "mean": -1.15, "tensor": [[-0.89, 0.03, 0.14], [0.02, -1.6, -0.01], [0.18, 0.04, -0.96]]}]}, "structure": {"cell": {"a": 6.777, "b": 9.263, "c": 7.947, "beta": 118.72}, "sites": [["Fe", "2a", 0, 0, 0], ["H", "4e", 0.0634, 0.0891, 0.3435], ["H", "4e", 0.1084, 0.5774, 0.858], ["H", "4e", 0.2642, 0.2073, 0.8661], ["H", "4e", 0.3294, 0.5143, 0.223], ["H", "4e", 0.4726, 0.6218, 0.7541], ["H", "4e", 0.4485, 0.704, 0.4487], ["C", "4e", 0.4082, 0.1384, 0.9515], ["C", "4e", 0.4711, 0.0516, 0.8241], ["O", "4e", 0.1178, 0.0106, 0.2935], ["O", "4e", 0.3449, 0.0439, 0.0615], ["Cl", "4e", 0.0638, 0.7389, 0.0274]], "relaxed_in": "r²SCAN+rVV10", "starting_structure": "a measured one from the Crystallography Open Database"}, "ground_state": {"method": "r²SCAN+rVV10", "program": "dft", "energy_above_hull_meV_per_atom": 125, "magnetic_order": "antiferromagnetic"}, "notes_on_the_results": {"notes": ["Where the gap without exact exchange is narrow or closed, as it is here, HSE06's electronic permittivity can be far off."]}, "run_times": {"this_property": ["HSE06 single point (46 atoms, 20 k-points, spin-polarised): 2.8 min on 16 vCPUs (Intel Xeon).", "HSE06 DFPT permittivity and Born charges with their ground state (46 atoms, 20 k-points, further k-points of its own for the field's response, spin-polarised): 15 min on 32 vCPUs (Intel Xeon).", "Together these used 8.6 vCPU-hours."]}}